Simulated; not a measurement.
{"title": "Co-reactant's ligand exchange, on α-cristobalite SiO₂(101) with 4.9 single silanols per nm²: first TaCl₅ binds at O–H and loses Cl as HCl; and in this step H₂S replaces the grafted group's Cl with SH, releasing HCl", "sort": "co-reactant's ligand exchange", "process": "Steps of this sort occur in a co-reactant's half-cycle of atomic layer deposition. These molecules and this surface are one of many combinations that were calculated for comparison, and need not be a working process.", "equation": "O–TaCl₄* + H₂S → O–TaCl₃(SH)* + HCl", "notation": "A star marks what is bound to the surface. The atoms before a grafted atom count the surface's hydrogens that its ligands have taken, and it may be bonded to more.", "surface": "α-cristobalite SiO₂(101) with 4.9 single silanols per nm², carrying the product of O–H* + TaCl₅ → O–TaCl₄* + HCl. Its Ta atom is bonded to one O and one OH of the face's own", "molecules": ["TaCl₅, tantalum pentachloride", "H₂S, hydrogen sulfide", "HCl, hydrogen chloride"], "series": [{"series": "on α-cristobalite SiO₂(101) with 4.9 single silanols per nm²: first MCl₅ binds at O–H and loses Cl as HCl; and in this step H₂S replaces the grafted group's Cl with SH, releasing HCl", "what_changes": "the central atom M", "here": "Ta"}, {"series": "on α-cristobalite SiO₂(101) with 4.9 single silanols per nm²: first TaL₅ binds at O–H and loses L as HL; and in this step H₂S replaces the grafted group's L with SH, releasing HL", "what_changes": "the ligand L", "here": "Cl"}, {"series": "on α-cristobalite SiO₂(101) with 4.9 single silanols per nm²: first TaCl₅ binds at O–H and loses Cl as HCl; and in this step HY replaces the grafted group's Cl with Y, releasing HCl", "what_changes": "the molecule HY", "here": "H₂S"}], "method": {"slab": "The slab was cut from the bulk crystal, with two sheets of tetrahedra. Its lowest layers are held at the bulk's places, and their cut bonds are capped with H. Its top was annealed with the learned potential PET-MAD-S 1.6, and r²SCAN+rVV10 then chose among several forms. The cell has r²SCAN+rVV10's own lattice constants. For this record DFT relaxed all but the 40 held atoms of the slab's 116 (TaSi₃₂H₁₅O₆₄Cl₄), in a periodic cell of 12.86 by 12.86 Å at 99° (1.63 nm²) that is 25 Å high. Any DFT that went into making the slab beforehand, as for its lattice constants, was done in our DFT code, another plane-wave PAW code.", "dft": "Plane-wave PAW DFT in VASP 6.6.1, with a cutoff of 500 eV, the Γ point alone, Gaussian smearing of 0.01 eV and a dipole correction. Each gas is one molecule in a box, at the same cutoff. The PAW datasets are VASP's Cl_h, H_GW, O_GW_new, S_h, Si and Ta_sv_GW, whose projectors are applied in real space on slabs. Structures were converged on r²SCAN+rVV10's own forces, to 0.03 eV/Å unless a doubt says otherwise, by our optimiser, in which a learned potential only chooses the next point. Each energy is then a single point from a fresh start, with its total moment held at a whole number. Where a closed shell on a slab had orbitals that polarise easily, or a narrow gap, a start with opposed moments was tried too, and a triplet if that won, if the gap was narrow or, in r²SCAN+rVV10, if one atom had filled and empty levels close together. A molecule with a small gap was tried at other total moments. Other methods began from r²SCAN+rVV10's moments, and on a slab kept an open shell's total. The lowest state is given, and that search can miss a lower one. The values in HSE06-D3(BJ), rev-vdW-DF2 and RPBE are such single points on r²SCAN+rVV10's structures, and not those methods' own minima or saddles. RPBE has no dispersion term, so can put a state that dispersion binds, as it does a large adsorbed molecule, far too high. Short launches in RPBE start each run, seed its spins, and print the charges of r²SCAN+rVV10's orbitals, which they then hold still. Their energies and forces, of which VASP can warn, aren't used.", "search": "Paths were searched with the potential PET-MAD (PET-MAD-S 1.6, learned from r²SCAN without spin), with D3(BJ) added. From 12 choices of reacting atoms it relaxed 224 poses with the bonds half made, tried to climb from 32 of them to saddles, and drove the bonds from 20 other starts, and found 27 paths, repeats included. The choices were of these sorts: at the grafted Ta, with the molecule's hydrogen going straight to the Cl; at the grafted Ta, with the molecule's proton passed on by an OH bonded to one Si; at the grafted Ta, with the molecule's proton passed on by an OH bonded to one Si and one Ta. A second learned potential made 184 further searches for saddles and relaxed 200 poses of the adsorbed gas. The path that is given began as the second potential's proposal. 8 of the lowest paths were then tried in DFT. The record gives one that runs downhill from the gas if there is one, and otherwise the lowest, preferring those without side reactions. Each saddle has a negative curvature in DFT, and was followed down on both sides. A lower path, or another reaction altogether, may exist. Any barrier between the gas and the path's start wasn't searched for in DFT.", "zero_point_terms": "They are harmonic, from the vibrations of 14 atoms at and around the reacting bonds, with all the others held. Each is for r²SCAN+rVV10's own states, and needn't suit a method whose value is between others. DFT's are from central differences of 0.03 Å, which soften the turning of an X–H, so that a free H₂'s or HF's reads up to about 200i cm⁻¹. "}, "known_errors": ["This sort of step missed our check against measurements. Against 4 measured apparent activation energies, of silanes with silica's OH and of water with Al–CH₃, with zero-point terms added, r²SCAN+rVV10 was off by 0.27 eV on average (31% of their mean size), and too low in 2. On the same structures the error was 0.26 eV (30%) in HSE06-D3(BJ), 0.28 eV (33%) in rev-vdW-DF2, 0.48 eV (56%) in RPBE. Of 5 differences over 0.3 eV between those cases, r²SCAN+rVV10 had the right sign in 3, and was off by 0.45 eV (55%) on average. One reference was measured in supercritical CO₂, and one is our slope through two measured rates. No barrier of a metal precursor, or on a nitride, was checked. As a rough test of energies, one molecule's ligand exchanges in r²SCAN+rVV10 released this share of a whole cycle's measured heat, which includes the film's condensation: 72% for Al₂O₃. These checks, and any counts of repeated searches, are from calculations in our DFT code, another code. On our DFT code's structures for 81 cases, VASP's barriers and energies differed from that code's by a mean 0.016 eV in r²SCAN+rVV10 (1.4% of their mean size), by 0.009 eV or less in HSE06-D3(BJ) and RPBE (under 1%), and by 0.031 eV in rev-vdW-DF2 (3%). In the 38 quickest of 64 cases that were repeated whole, r²SCAN+rVV10's values differed by a median 0.013 eV (1%). But three of those searches ended with another path or site, and had values up to fourfold, or 1.5 eV, apart.", "In 97 random steps of this kind, searched with one potential, a second search with twice the tries found a path more than 0.1 eV lower, or one with no barrier, in 16, where barriers averaged 0.9 eV. Three slower ones hadn't ended, and neither search can find a mechanism that wasn't among its routes.", "In our DFT code, a finer k-mesh moved barriers and reaction energies by under 0.01 eV on average (under 1%), and by 0.17 eV at most.", "Energies are electronic ones, extrapolated to no smearing, with no zero-point, thermal or entropy terms and no spin–orbit coupling. They hold for this slab and coverage, and the slab's size wasn't varied for this case."], "doubts": ["Some of these results are doubtful; see the notes after them."], "reacting_bonds": {"site_and_mechanism": "at the grafted Ta, with the molecule's proton passed on by an OH bonded to one Si", "bonds_to_form": ["Ta112–S117", "H118–O105", "H109–Cl115"], "bonds_to_break": ["S117–H118", "O105–H109"], "bonds_free_to_break_or_stay": ["Ta112–Cl115"]}, "outcome": "One saddle was found on the path. The path's largest rise is from the adsorbed complex to the products apart.", "values": [{"quantity": "barrier, for a part of the step", "definition": "The energy of the saddle less that of the adsorbed complex. The path itself starts 0.37 eV above the latter, and no barrier between those two was calculated.", "eV": null, "withheld_because": ["The path's only saddle is the gas's way onto Ta, where the adsorbed complex already has it, so this rise is that adduct's release."]}, {"quantity": "saddle's energy from the gas, for a part of the step", "definition": "The energy of the saddle less that of the reactants apart. It's negative where the saddle lies below the gas's level.", "eV": {"r²SCAN+rVV10": 0.06, "HSE06-D3(BJ)": -0.04, "rev-vdW-DF2": 0.07, "RPBE": 0.22}, "agreement": "The slab's 3 methods with dispersion disagree on the sign, and span 0.11 eV. RPBE, without dispersion, has the same sign as r²SCAN+rVV10.", "zero_point_term_to_add_eV": {"r²SCAN+rVV10": 0.05}}, {"quantity": "largest rise", "definition": "Each method's own largest rise from one state to a later one, between the reactants and the products, among the states that it calculated. In r²SCAN+rVV10 it's from the adsorbed complex to the products apart.", "eV": {"r²SCAN+rVV10": 1.38, "HSE06-D3(BJ)": 1.28, "rev-vdW-DF2": 1.29, "RPBE": 0.71}, "agreement": "The slab's 3 methods with dispersion span 0.10 eV, or 7% of r²SCAN+rVV10's value.", "zero_point_term_to_add_eV": {"r²SCAN+rVV10": -0.09}}, {"quantity": "adsorption energy", "definition": "The energy of the adsorbed complex less that of the reactants apart. It's negative where the gas binds. The value includes a change of the surface's own, in which O104–Ta112 parted. Only places near the reacting sites were searched.", "eV": {"r²SCAN+rVV10": -0.68, "HSE06-D3(BJ)": -0.78, "rev-vdW-DF2": -0.66, "RPBE": -0.34}, "agreement": "The slab's 3 methods with dispersion agree on the sign, and span 0.12 eV, or 18% of r²SCAN+rVV10's value. RPBE, without dispersion, has the same sign as r²SCAN+rVV10.", "zero_point_term_to_add_eV": {"r²SCAN+rVV10": 0.07}}, {"quantity": "reaction energy", "definition": "The energy of the products apart less that of the reactants apart. It's negative where the step releases energy. The surface after was relaxed from this path's end, and may not be in its lowest form.", "eV": {"r²SCAN+rVV10": 0.7, "HSE06-D3(BJ)": 0.5, "rev-vdW-DF2": 0.63, "RPBE": 0.28}, "agreement": "The slab's 3 methods with dispersion agree on the sign, and span 0.20 eV, or 29% of r²SCAN+rVV10's value. RPBE, without dispersion, has the same sign as r²SCAN+rVV10.", "zero_point_term_to_add_eV": {"r²SCAN+rVV10": -0.02}}, {"quantity": "reaction energy to the lowest product found", "definition": "The same equation's energy, to the lowest product of a separate search over sites and conformers, which a learned potential proposed and DFT relaxed. No path to that product was calculated. This case's series take this value. Its route or site, before it relaxed: at the grafted Ta, with the molecule's hydrogen going straight to the Cl. In it Ta112 is bonded to O98, Cl113, Cl116, O104, Cl115 and S117; S117 is bonded to H119 and Ta112. It's the lower of the two in r²SCAN+rVV10, but in RPBE the product of the plain reaction energy lies lower.", "eV": {"r²SCAN+rVV10": 0.31, "HSE06-D3(BJ)": 0.25, "rev-vdW-DF2": 0.28, "RPBE": 0.32}, "agreement": "The slab's 3 methods with dispersion agree on the sign, and span 0.06 eV, or 19% of r²SCAN+rVV10's value. RPBE, without dispersion, has the same sign as r²SCAN+rVV10."}, {"quantity": "reaction energy before anything leaves", "definition": "The energy of the path's end less that of the reactants apart.", "eV": {"r²SCAN+rVV10": 0.08, "HSE06-D3(BJ)": -0.04, "rev-vdW-DF2": 0.09, "RPBE": 0.37}, "agreement": "The slab's 3 methods with dispersion disagree on the sign, and span 0.13 eV. RPBE, without dispersion, has the same sign as r²SCAN+rVV10.", "zero_point_term_to_add_eV": {"r²SCAN+rVV10": 0.03}}, {"quantity": "desorption energy of what leaves", "definition": "The energy of the products apart less that of the path's end. It includes the surface's relaxation afterwards, and no barrier to it was searched for.", "eV": {"r²SCAN+rVV10": 0.61, "HSE06-D3(BJ)": 0.54, "rev-vdW-DF2": 0.54, "RPBE": -0.09}, "agreement": "The slab's 3 methods with dispersion agree on the sign, and span 0.07 eV, or 11% of r²SCAN+rVV10's value. RPBE, without dispersion, has the opposite sign to r²SCAN+rVV10.", "zero_point_term_to_add_eV": {"r²SCAN+rVV10": -0.06}}], "notes": ["Where two minima follow each other on the path, the saddle between them wasn't located. They can differ in conformation or in bonding.", "No rate is given, since the barrier or the vibrations that were calculated don't support one.", "HSE06-D3(BJ)'s exact exchange is on VASP's coarser grid (PRECFOCK = Fast). "], "states": {"about": "All of these are r²SCAN+rVV10's, unless a key names another method. An atom's number is its place in the cell, and a bonded neighbour is any atom within about 1.3 times the sum of the covalent radii, which at a saddle can be a mere contact. Energies count from the surface before the step, with any arriving gas far away. An imaginary wavenumber is from DFT's curvature along a direction that the optimiser's model gave, so its size is roughly a lower limit. Stiff vibrations are the harmonic ones above 1300 cm⁻¹, of the atoms around the reacting bonds alone. A slab's gap and edges are those of the whole thin slab at its k-points, surface states and underside included, so they aren't the material's own. Where a molecule has no bound empty level, its LUMO is a state of its box. The dipole is the whole cell's, and is positive where its positive end is on top. Bader's charges are from VASP's smooth valence density, in basins that critic2 found, and in tests lay up to 0.23 e from those of our DFT code (about 6% of Si's, and 10% of H's). ", "in_order": [{"state": "the surface before the step", "is": "a minimum", "lengths_Å": {"H109–Cl115": 2.15, "O105–H109": 0.97, "Ta112–Cl115": 2.35}, "stiff_vibrations_per_cm": [3506, 3603], "bonded_neighbours_Å": {"O105": "H109 0.97, Si82 1.62", "H109": "O105 0.97", "Ta112": "O98 1.90, O104 2.34, Cl113 2.26, Cl116 2.33, Cl115 2.35, Cl114 2.37", "Cl115": "Ta112 2.35"}, "bader_charges_e": {"O105": -1.48, "H109": 0.66, "Ta112": 2.68, "Cl115": -0.56}, "gap_eV": {"r²SCAN+rVV10": 3.35, "HSE06-D3(BJ)": 4.24}, "band_edges_from_the_vacuum_eV": {"r²SCAN+rVV10": {"highest_filled": -7.97, "lowest_empty": -4.62}, "HSE06-D3(BJ)": {"highest_filled": -8.59, "lowest_empty": -4.35}}, "dipole_e_Å": -0.39}, {"state": "the arriving gas", "is": "a molecule of H₂S", "lengths_Å": {"S117–H118": 1.34}, "stiff_vibrations_per_cm": [2692, 2705], "bonded_neighbours_Å": {"S117": "H118 1.34, H119 1.34", "H118": "S117 1.34"}, "bader_charges_e": {"S117": 0.12, "H118": -0.06}, "homo_lumo_gap_eV": {"r²SCAN+rVV10": 6.15, "HSE06-D3(BJ)": 6.45}}, {"state": "the adsorbed complex", "is": "a minimum off the path, the lowest that was found with the gas whole, which may lie at another site", "energy_eV": -0.68, "lengths_Å": {"S117–H118": 1.35, "S117–Ta112": 2.71, "H118–O104": 2.07}, "stiff_vibrations_per_cm": [2537, 2678, 3685, 3697], "bonded_neighbours_Å": {"O104": "H108 0.97, Si81 1.63", "Ta112": "O98 1.90, Cl114 2.28, Cl116 2.32, Cl113 2.33, Cl115 2.41, S117 2.71", "S117": "H119 1.34, H118 1.35, Ta112 2.71", "H118": "S117 1.35"}, "bader_charges_e": {"O104": -1.45, "Ta112": 2.62, "S117": 0.04, "H118": 0.09, "sum over the atoms from the gas": 0.15}, "gap_eV": {"r²SCAN+rVV10": 3.56, "HSE06-D3(BJ)": 4.45}, "dipole_e_Å": -0.31, "other_bonds_since_the_reactants": "O104–Ta112 parted"}, {"state": "the path's start", "is": "a minimum", "energy_eV": -0.31, "lengths_Å": {"Ta112–S117": 5.19, "H118–O105": 2.16, "H109–Cl115": 2.11, "S117–H118": 1.35, "O105–H109": 0.97, "Ta112–Cl115": 2.36}}, {"state": "the saddle", "is": "a saddle", "energy_eV": 0.06, "lengths_Å": {"Ta112–S117": 3.76, "H118–O105": 2.09, "H109–Cl115": 2.37, "S117–H118": 1.35, "O105–H109": 0.97, "Ta112–Cl115": 2.35}, "angles_deg": {"H118–S117–Ta112": 79, "Cl115–Ta112–S117": 73, "S117–H118–O105": 174, "H109–O105–H118": 92, "O105–H109–Cl115": 148, "Ta112–Cl115–H109": 118}, "stiff_vibrations_per_cm": [2567, 2686, 3707, 3769], "bonded_neighbours_Å": {"O105": "H109 0.97, Si82 1.62", "H109": "O105 0.97", "Ta112": "O98 1.88, Cl113 2.28, Cl116 2.28, Cl114 2.32, Cl115 2.35", "Cl115": "Ta112 2.35", "S117": "H119 1.34, H118 1.35", "H118": "S117 1.35"}, "bader_charges_e": {"O105": -1.46, "H109": 0.66, "Ta112": 2.63, "Cl115": -0.56, "S117": 0.02, "H118": 0.06}, "gap_eV": {"r²SCAN+rVV10": 2.8, "HSE06-D3(BJ)": 3.64}, "dipole_e_Å": 0.0, "other_bonds_since_the_reactants": "O104–Ta112 parted"}, {"state": "intermediate 1", "is": "a minimum", "energy_eV": -0.42, "lengths_Å": {"Ta112–S117": 2.74, "H118–O105": 1.94, "H109–Cl115": 2.37, "S117–H118": 1.36, "O105–H109": 0.97, "Ta112–Cl115": 2.36}, "other_bonds_since_the_reactants": "O104–Ta112 parted"}, {"state": "the path's end", "is": "a minimum", "energy_eV": 0.08, "lengths_Å": {"Ta112–S117": 2.47, "H118–O105": 0.98, "H109–Cl115": 1.37, "S117–H118": 2.38, "O105–H109": 1.52, "Ta112–Cl115": 2.73}, "stiff_vibrations_per_cm": [1828, 2699, 3514, 3774], "bonded_neighbours_Å": {"O105": "H118 0.98, Si82 1.65", "H109": "Cl115 1.37", "Ta112": "O98 1.90, Cl114 2.26, Cl113 2.33, Cl116 2.33, Cl115 2.73, S117 2.47", "Cl115": "H109 1.37, Ta112 2.73", "S117": "H119 1.34, Ta112 2.47", "H118": "O105 0.98"}, "bader_charges_e": {"O105": -1.45, "H109": 0.47, "Ta112": 2.59, "Cl115": -0.44, "S117": -0.46, "H118": 0.68}, "gap_eV": {"r²SCAN+rVV10": 3.2, "HSE06-D3(BJ)": 3.97}, "dipole_e_Å": -0.25, "other_bonds_since_the_reactants": "O104–Ta112 parted"}, {"state": "the surface after the step", "is": "a minimum", "lengths_Å": {"Ta112–S117": 2.4, "H118–O105": 0.96, "S117–H118": 2.36}, "stiff_vibrations_per_cm": [2693, 3713, 3781], "bonded_neighbours_Å": {"O105": "H118 0.96, Si82 1.61", "Ta112": "O98 1.89, Cl114 2.25, Cl116 2.28, Cl113 2.33, S117 2.40", "S117": "H119 1.34, Ta112 2.40", "H118": "O105 0.96"}, "bader_charges_e": {"O105": -1.53, "Ta112": 2.53, "S117": -0.42, "H118": 0.72}, "gap_eV": {"r²SCAN+rVV10": 3.76, "HSE06-D3(BJ)": 4.59}, "band_edges_from_the_vacuum_eV": {"r²SCAN+rVV10": {"highest_filled": -7.77, "lowest_empty": -4.01}, "HSE06-D3(BJ)": {"highest_filled": -8.3, "lowest_empty": -3.71}}, "dipole_e_Å": 0.0, "other_bonds_since_the_reactants": "O104–Ta112 parted"}, {"state": "the leaving gas", "is": "a molecule of HCl", "lengths_Å": {"H109–Cl115": 1.28}, "stiff_vibrations_per_cm": [2970], "bonded_neighbours_Å": {"H109": "Cl115 1.28", "Cl115": "H109 1.28"}, "bader_charges_e": {"H109": 0.29, "Cl115": -0.29}, "homo_lumo_gap_eV": {"r²SCAN+rVV10": 7.8, "HSE06-D3(BJ)": 8.31}}]}, "structures": {"about": "Positions in Å of the reacting groups and the atoms that hold them, with the vacuum along +z. The slab is periodic in its plane, so two bonded atoms may be printed a cell apart. The minima and saddles are r²SCAN+rVV10's.", "the path's start": "Si82 3.33 2.82 12.79; O98 3.82 -1.46 13.86; O104 6.67 -1.46 14.01; O105 3.05 2.18 14.25; H109 3.81 1.76 14.70; Ta112 4.85 -1.55 15.46; Cl113 3.15 -1.31 16.92; Cl114 4.63 -3.90 15.29; Cl115 5.43 0.74 15.58; Cl116 6.58 -2.02 16.95; S117 0.64 1.27 16.59; H118 1.68 1.73 15.86; H119 0.24 2.51 16.91", "the saddle": "Si82 3.39 2.79 12.79; O98 3.57 -1.75 14.08; O104 6.90 -1.17 14.17; O105 3.14 2.14 14.26; H109 3.88 1.72 14.71; Ta112 4.02 -2.16 15.85; Cl113 2.65 -2.18 17.67; Cl114 3.46 -4.38 15.45; Cl115 4.59 0.08 16.28; Cl116 6.07 -2.85 16.58; S117 0.88 -0.11 15.53; H118 1.77 0.72 14.97; H119 1.14 0.34 16.76", "the path's end": "Si82 3.44 2.72 12.78; O98 3.27 -1.58 13.90; O104 7.12 -1.19 14.25; O105 3.27 2.11 14.30; H109 4.14 1.15 15.11; Ta112 3.06 -1.88 15.76; Cl113 2.87 -1.66 18.07; Cl114 1.73 -3.70 15.51; Cl115 4.77 0.25 15.93; Cl116 5.07 -3.05 16.00; S117 1.33 -0.13 15.60; H118 2.41 1.70 14.54; H119 1.15 0.14 16.90"}, "notes_on_the_results": {"doubts": ["O105–H109 and S117–H118 parted between intermediate 1 and the path's end, where no saddle was located, so the saddles given are those of other parts of the step.", "Another proposed path, which might be lower, came to nothing in DFT. The path has a hump, at which no saddle was found.", "At the saddle none of the step's own bonds is clearly forming or breaking: each is either well beyond a bond's length or little changed by the unstable mode, in which Cl114 moves most. So it's either a very loose saddle or that of another motion on the way, such as a group's turning. Values that rest on it are this path's, and a better path may lie lower."]}, "run_times": ["search for the lowest product with the learned potential PET-MAD and D3(BJ), 2 runs (118 to 119 atoms): 374 to 637 s each on 16 vCPUs (AMD EPYC, Intel Xeon).", "first guesses at the step's saddles with the learned potential PET-MAD and D3(BJ), 2 runs (118 to 119 atoms): 357 to 655 s each on 16 vCPUs (AMD EPYC, Intel Xeon).", "relaxations with a learned potential, and not DFT, 3 runs (116 to 119 atoms): 26 to 47 s each on one shared H100.", "checks of the proposed structures with the learned potential PET-MAD and D3(BJ), 3 runs (118 to 119 atoms): 24 to 233 s each on 8 vCPUs (AMD EPYC, Intel Xeon).", "search for the step's paths with the learned potential PET-MAD and D3(BJ) (119 atoms): 6,799 s on 16 vCPUs (AMD EPYC).", "searches for saddles and their ends with a learned potential, and not DFT, 3 runs (119 atoms): 34 to 528 s each on one shared H100.", "single points of a molecule or a capped cluster in HSE06-D3(BJ), ωB97M-V, r²SCAN+rVV10, in a triple-zeta basis, in PySCF (3 atoms): 9 s on 8 vCPUs (AMD EPYC)."]}